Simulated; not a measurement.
{"formula": "Rb3Mn2I2Cl5", "space_group": "I4/mmm", "property": "magnetic ground state among collinear orders", "method": {"name": "r²SCAN+U+rVV10 (U = 1.7 eV on Mn)", "program": "dft", "known_error": "On oxides and halides with a U in our tests, it told rightly whether a magnet has a net moment or is an antiferromagnet in 158 of 184, missed measured ordered moments by 0.3 μB on average, and gave an order to 10 of 11 that really have none. Its competing phases and elements may have used any of our builds. Put on one zero, their energies agreed within 0.13 meV per atom in nine of ten, but about one magnetic run in fifty ended in another state."}, "notes": ["The moments are spins alone, and a site's is that within a sphere whose radius is about 0.4 of its atom's shortest bond.", "The values with spin–orbit coupling rest on a further run, with no atom moved and the spins started along c. All the others leave it out.", "In our tests on five chlorides and bromides, the gap in r²SCAN with a U was up to 1.5 eV too narrow.", "With spin–orbit coupling a gap in r²SCAN+U+rVV10 is usually too narrow, so it needn't be nearer the real one than the gap without."], "caution": "Some of these results are doubtful; see the notes after them.", "structure": {"cell": {"a": 5.098, "c": 27.661}, "sites": [["Rb", "2a", 0, 0, 0], ["Rb", "4e", 0, 0, 0.1706], ["Mn", "4e", 0, 0, 0.4083], ["I", "4e", 0, 0, 0.3043], ["Cl", "2b", 0, 0, 0.5], ["Cl", "8g", 0, 0.5, 0.0881]], "relaxed_in": "r²SCAN+U+rVV10 (U = 1.7 eV on Mn)", "starting_structure": "a calculated one from the Alexandria database"}, "values": {"magnetic_order": "antiferromagnetic", "kind_of_order_is_decided_in_this_method": true, "net_moment_μB_per_formula_unit": 0.0, "site_moments_μB": {"Mn": [4.47, -4.47]}, "with_spin_orbit": {"sizes_of_spin_moments_μB": {"Mn": 4.47}}, "without_it_on_the_same_k_points": {"sizes_of_spin_moments_μB": {"Mn": 4.47}}, "list_of_orders": [{"order": "the ground state's order (spins opposed in all of the Mn–Mn pairs at 5.07 Å, all at 5.10 Å and half at 9.47 Å)", "energy_meV_per_magnetic_atom": -31}, {"order": "spins opposed in none of the Mn–Mn pairs at 5.07 Å, all at 5.10 Å and half at 9.47 Å", "energy_meV_per_magnetic_atom": -26}, {"order": "spins opposed in all of the Mn–Mn pairs at 5.07 Å, half at 5.10 Å and half at 9.47 Å", "energy_meV_per_magnetic_atom": -21}, {"order": "spins opposed in none of the Mn–Mn pairs at 5.07 Å, half at 5.10 Å and half at 9.47 Å", "energy_meV_per_magnetic_atom": -14.2}, {"order": "parallel spins", "energy_meV_per_magnetic_atom": 0}]}, "ground_state": {"method": "r²SCAN+U+rVV10", "program": "dft", "energy_above_hull_meV_per_atom": 0}, "notes_on_the_results": {"notes": ["By their coarse meshes of k-points, the list's energies can be several meV off.", "Spins are opposed in all of the Mn–Mn pairs at 5.07 Å and in all at 5.10 Å. The pairs that Cl bridges at over 140° are Mn–Cl–Mn at 5.07 Å (180°) and 5.10 Å (175°), all opposed.", "This is the lowest state found from eight collinear starts. The list's distances and energies, per Mn, are from rougher runs with fewer k-points, on the structure relaxed from parallel spins. With the full k-points, and relaxed only where that promised a gain, this state lies 31 meV per Mn below parallel spins. Relaxing this order promised next to no gain, so its structure is the one to which the parallel start relaxed. The list leaves out further states, from −8.2 up."]}}